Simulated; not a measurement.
{"formula": "Ta6Mn5Co", "space_group": "Immm", "property": "orbital make-up of the electronic states", "method": {"name": "r²SCAN, with Löwdin's projections of the states", "program": "our DFT code", "known_error": "In our tests on 61 crystals, our DFT code and VASP agreed within 0.05 eV on a centre and 1 point on a share nine times in ten, but another choice of orbitals often changes a share by 10 to 60% of itself, and typically moves a centre by 0.1 eV, or by 0.3 for an early metal's d and 0.7 for a metal's p."}, "notes": ["Our DFT code projects the states on free atoms' orbitals, made orthogonal by Löwdin's method, and our own script averages over energy, so counts and shares are approximate.", "A shell's centre is the mean energy of the middle 80% of its filled states, over all its element's atoms, and its marks are the means around their 10% and 90% points. Its count includes its share of the bonds, so a formally empty shell has one too.", "Energies are from the Fermi level, and states are counted down to −12 eV, or −17 for Ta 5d. A shell may have gaps between its marks, so its centre is a mean and needn't be a level. Weight in a distant band can pull a mark far out, and the centre too.", "Densities of states are of both spins, and are converged to about 5%, except beside narrow peaks and in dips. Those at the Fermi level are averaged over about 0.1 eV, so beside a steep edge they take in its tail.", "The rest of the states lies in shells that aren't named, such as most elements' outer s, or in no orbital, as between the atoms. Most metals' empty p shells aren't projected on, so their neighbours' counts and shares take in part of that weight.", "These states are calculated without spin–orbit coupling, which would split Ta 5d.", "The remaining notes are on the crystal's structure and ground state.", "r²SCAN puts the magnetic metals Cr, Fe and Co too low in energy beside many of their compounds, so one that has been made can seem unstable, most of all where that element is among its competing phases.", "r²SCAN can give a metal moments that are too large, or that the real one lacks, and can choose the wrong order."], "caution": "The crystal's structure or ground state is in some doubt; see the notes after the results.", "structure": {"cell": {"a": 4.313, "b": 6.096, "c": 12.937}, "sites": [["Ta", "4g", 0, 0.2485, 0], ["Ta", "8l", 0, 0.2505, 0.3328], ["Mn", "2b", 0, 0.5, 0.5], ["Mn", "4i", 0, 0, 0.1669], ["Mn", "4j", 0.5, 0, 0.3339], ["Co", "2c", 0.5, 0.5, 0]], "relaxed_in": "r²SCAN", "starting_structure": "a calculated one from the Alexandria database"}, "values": {"filled_shells": {"Ta 5d": {"electrons_per_atom": 4.0, "centre_eV": -2.9, "lower_mark_eV": -4.8, "upper_mark_eV": -1.2}, "Mn 3d": {"electrons_per_atom": 6.0, "centre_eV": -1.98, "lower_mark_eV": -3.8, "upper_mark_eV": -0.9}, "Co 3d": {"electrons_per_atom": 7.7, "centre_eV": -2.88, "lower_mark_eV": -4.6, "upper_mark_eV": -1.3}}, "states_at_the_fermi_level_per_eV_per_atom": 0.26, "mean_states_per_eV_per_atom_in_ranges_from_the_fermi_level": {"−1.5 to 0 eV": 0.93, "−0.3 to 0 eV": 0.27, "0 to 0.3 eV": 0.3, "0 to 1.5 eV": 1.06}, "shares_at_the_fermi_level_percent": {"Mn 3d": 36, "Ta 5d": 35, "Co 3d": 5, "the rest": 24}, "states_at_the_fermi_level_per_eV_per_atom_of_its_element": {"Ta 5d": 0.18, "Mn 3d": 0.23, "Co 3d": 0.17}}, "ground_state": {"method": "r²SCAN", "program": "our DFT code", "energy_above_hull_meV_per_atom": 17, "magnetic_order": "ferromagnetic", "kind_of_order_is_decided_in_this_method": false}, "notes_on_the_results": {"notes": ["Within 1.5 eV of the Fermi level the density of states, per eV and atom and averaged over about 0.1 eV, is highest (2.49) at +1.15 eV. Within 1.5 eV of the Fermi level it is lowest (0.25) at −0.05 eV.", "The remaining notes are on the crystal's structure and ground state.", "The magnetic order is undecided, since the lowest states are too close to rank with confidence."]}, "run_times": {"this_property": ["Our DFT code, r²SCAN single point with density of states (12 atoms, 9×9×9 k-mesh, 16×16×16 k-mesh for the density of states, spin-polarised): 3.0 min on 16 vCPUs (AMD EPYC)."]}}